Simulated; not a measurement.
{"material": "amorphous Hf₆₂Zr₁₆Al₁₁La₁₁ oxide", "family": "amorphous high-κ oxides", "design": {"base": "Hf", "second": "Al", "second_percent": 11, "third": "La", "third_percent": 11, "fourth": "Zr", "fourth_percent": 16, "nitrogen": 0}, "nominal_atomic_percent": {"Al": 3.81, "Hf": 21.45, "La": 3.81, "O": 65.4, "Zr": 5.54}, "method": "One cell of this glass, which learned potentials quenched from the melt and DFT then relaxed. One cell's values scatter about the glass's. Springs kept the hot anions from pairing. So fast a quench leaves more disorder than a real glass has, and the composition may really crystallise or unmix. VASP then calculated the cells in r²SCAN+rVV10 at one k-point, without spin. A cell counts as relaxed if no force is over 0.15 eV/Å. A learned potential proposes how the ions follow a strain or a field, and directions in which it slides are pinned. That can leave one cell's modulus a fifth too high. The moduli are Voigt's averages, an upper bound. Neighbours are counted within 1.32 times the cation's usual distance to its three nearest anions, and their means are over the cations. The mean bond length averages each kind of bond's median. The formation energy is from the elements' crystals and molecules, whose runs had their own cutoff and k-meshes, with no correction. The electrons' responses are plain r²SCAN's. The spectrum is of independent electrons on a finer mesh, with the empty bands raised by HSE06's shift. Tauc's line is fitted where α is 30,000 to 200,000 per cm, and no gap is given where it ends well below the cells' lowest transitions. The index is at 633 nm, from ε∞ in a finite field, with that spectrum's dispersion.", "check_against_measurements": {"summary": "Against measurements on dense films and bulk glasses of oxides and oxynitrides, this method's mean error, and its root-mean-square error in a change, were: density 1% low and 5% (45 cases); Young's modulus 18% low and 21% (29 cases); index 1% high and 3% (34 cases); dielectric constant κ 3% low and 37% (76 cases); Tauc gap 13% low and 23% (31 cases, and 1 with no value). Over amorphous materials of all sorts, they were 1% high and 2% for 50 bond lengths, and 1% high and 13% for 53 coordination numbers. No formation energy or thermal conductivity was compared.", "properties": {"density": {"bar": "met", "least_change_taken_as_resolved": "12%"}, "Young's modulus": {"bar": "missed, with an error in a change of 21% (23% among films), against a bar of 11% and 64% for predicting no change", "least_change_taken_as_resolved": "26%"}, "refractive index": {"bar": "missed, with an error in a change of 4.1% among films, against a bar of 3.5% and 19% for predicting no change", "least_change_taken_as_resolved": "7%"}, "dielectric constant κ": {"bar": "missed, with an error in a change of 37% (45% among films), against a bar of 15% and 90% for predicting no change", "least_change_taken_as_resolved": "57%"}, "Tauc gap": {"bar": "missed, with an error in a change of 23%, against a bar of 9% and 39% for predicting no change", "least_change_taken_as_resolved": "26%"}, "mean bond length": {"bar": "missed, with an error in a change of 2.7% among films, against a bar of 2% and 22% for predicting no change", "least_change_taken_as_resolved": "4%"}, "mean coordination number": {"bar": "missed, with an error in a change of 13% (15% among films), against a bar of 10% and 69% for predicting no change", "least_change_taken_as_resolved": "17%"}}}, "atoms_in_the_cell": {"Al": 4, "Hf": 22, "La": 4, "O": 66, "Zr": 5}, "density_g_per_cm3": 7.915, "youngs_modulus_gpa": 126.256, "mean_coordination": 6.343, "mean_bond_length_angstrom": 2.144, "formation_energy_ev_per_atom": -3.658, "bulk_modulus_gpa": 112.54, "shear_modulus_gpa": 48.079, "failures": [], "structure_from_the_learned_potential": {"cubic_cell_side_angstrom": 10.874, "positions_angstrom": {"Al": [[1.181, 9.843, 9.351], [5.188, 9.544, 1.986], [1.262, 7.032, 7.313], [6.176, 5.624, 5.954]], "Hf": [[7.306, 8.166, 6.054], [2.617, 5.1, 1.441], [2.708, 1.826, 4.702], [10.484, 7.807, 4.793], [5.276, 2.97, 6.041], [6.531, 0.789, 0.024], [3.462, 8.043, 0.246], [5.002, 3.291, 2.743], [7.998, 2.731, 2.754], [2.028, 9.611, 6.289], [0.095, 4.413, 4.596], [5.443, 0.236, 7.665], [0.54, 7.038, 10.219], [4.641, 3.323, 9.773], [9.178, 6.233, 1.567], [6.217, 6.374, 2.516], [6.391, 0.23, 4.697], [8.641, 2.783, 6.411], [2.562, 1.369, 8.241], [4.14, 6.421, 8.031], [1.021, 8.988, 2.334], [10.838, 3.556, 1.536]], "La": [[3.051, 6.597, 4.397], [7.428, 6.836, 9.419], [0.612, 4.057, 8.419], [9.034, 10.648, 8.023]], "O": [[3.534, 10.488, 7.727], [4.216, 3.723, 0.839], [1.429, 8.793, 0.216], [5.992, 9.783, 6.337], [3.003, 7.769, 6.541], [3.764, 9.99, 1.048], [1.758, 8.603, 4.266], [5.145, 5.116, 9.165], [4.481, 1.221, 10.478], [9.979, 1.81, 2.201], [5.083, 7.82, 1.581], [1.868, 3.088, 1.257], [7.257, 6.066, 0.802], [9.95, 9.793, 1.444], [1.708, 0.54, 10.14], [5.226, 10.012, 3.611], [10.579, 7.455, 2.715], [9.524, 7.335, 10.811], [6.186, 6.84, 7.238], [1.643, 4.96, 3.215], [8.833, 7.013, 5.411], [8.224, 8.524, 7.753], [0.882, 2.608, 4.08], [6.278, 2.311, 4.221], [2.327, 5.626, 7.797], [0.29, 5.4, 0.648], [1.64, 8.234, 8.758], [4.572, 7.797, 9.481], [3.959, 3.479, 4.535], [2.556, 6.222, 10.595], [10.265, 4.019, 6.458], [6.648, 10.643, 9.129], [8.745, 3.888, 1.094], [10.297, 9.751, 3.898], [4.456, 1.047, 5.581], [9.22, 2.269, 8.267], [1.271, 0.187, 1.868], [7.052, 4.121, 6.174], [1.517, 0.219, 4.968], [8.09, 0.671, 3.372], [8.574, 4.904, 9.132], [7.791, 9.507, 4.646], [0.349, 8.528, 6.55], [7.948, 7.565, 2.656], [9.864, 4.855, 3.023], [0.8, 6.202, 5.478], [6.868, 1.446, 6.612], [2.095, 2.413, 6.645], [4.322, 5.386, 2.628], [10.607, 2.682, 10.555], [2.484, 7.349, 2.052], [2.632, 3.049, 9.382], [9.184, 2.89, 4.443], [6.07, 6.75, 4.603], [8.532, 1.034, 10.792], [6.759, 4.436, 2.968], [6.757, 10.045, 1.304], [6.368, 2.08, 1.659], [3.655, 1.621, 2.797], [4.616, 2.195, 7.901], [0.008, 6.318, 8.463], [6.588, 2.647, 9.845], [1.087, 10.79, 7.751], [4.606, 4.996, 6.394], [9.558, 0.919, 5.984], [10.355, 10.1, 9.737]], "Zr": [[10.4, 0.935, 4.207], [2.903, 1.185, 0.96], [8.529, 3.183, 9.996], [10.523, 0.573, 0.394], [8.396, 9.573, 2.641]]}}, "structure_relaxed_by_dft": {"cubic_cell_side_angstrom": 10.858, "positions_angstrom": {"Al": [[1.187, 9.826, 9.327], [5.161, 9.546, 2.017], [1.246, 7.013, 7.301], [6.146, 5.617, 5.949]], "Hf": [[7.28, 8.148, 6.024], [2.603, 5.103, 1.421], [2.701, 1.807, 4.65], [10.482, 7.784, 4.773], [5.233, 2.977, 6.032], [6.512, 0.779, 0.031], [3.481, 8.049, 0.261], [4.99, 3.287, 2.73], [7.983, 2.739, 2.758], [2.044, 9.585, 6.259], [0.086, 4.394, 4.608], [5.434, 0.235, 7.659], [0.567, 7.031, 10.211], [4.638, 3.324, 9.746], [9.173, 6.224, 1.569], [6.209, 6.365, 2.511], [6.384, 0.252, 4.699], [8.613, 2.784, 6.419], [2.547, 1.361, 8.196], [4.12, 6.445, 8.027], [1.04, 8.985, 2.331], [10.843, 3.554, 1.578]], "La": [[3.055, 6.528, 4.402], [7.438, 6.819, 9.388], [0.603, 4.047, 8.434], [9.031, 10.624, 8.011]], "O": [[3.523, 10.465, 7.679], [4.201, 3.694, 0.829], [1.446, 8.783, 0.206], [5.997, 9.774, 6.329], [3.026, 7.749, 6.532], [3.748, 9.984, 1.065], [1.775, 8.59, 4.259], [5.134, 5.115, 9.137], [4.485, 1.2, 10.448], [9.955, 1.804, 2.203], [5.071, 7.824, 1.611], [1.872, 3.069, 1.254], [7.244, 6.07, 0.799], [9.95, 9.773, 1.459], [1.721, 0.53, 10.106], [5.177, 10.029, 3.634], [10.582, 7.444, 2.7], [9.524, 7.305, 10.792], [6.159, 6.838, 7.224], [1.625, 4.935, 3.204], [8.823, 6.999, 5.387], [8.211, 8.506, 7.721], [0.871, 2.6, 4.04], [6.254, 2.323, 4.214], [2.319, 5.616, 7.796], [0.336, 5.385, 0.658], [1.645, 8.22, 8.731], [4.593, 7.815, 9.476], [3.925, 3.486, 4.512], [2.589, 6.225, 10.563], [10.25, 3.999, 6.467], [6.667, 10.642, 9.112], [8.75, 3.906, 1.108], [10.272, 9.724, 3.906], [4.437, 1.055, 5.574], [9.197, 2.251, 8.27], [1.279, 0.193, 1.864], [7.014, 4.114, 6.179], [1.509, 0.215, 4.954], [8.078, 0.681, 3.381], [8.567, 4.872, 9.107], [7.765, 9.498, 4.625], [0.36, 8.504, 6.53], [7.943, 7.552, 2.655], [9.849, 4.859, 3.036], [0.807, 6.177, 5.482], [6.842, 1.448, 6.59], [2.097, 2.423, 6.604], [4.319, 5.379, 2.595], [10.602, 2.68, 10.563], [2.473, 7.317, 2.035], [2.624, 3.019, 9.37], [9.162, 2.902, 4.451], [6.05, 6.748, 4.597], [8.517, 1.029, 10.804], [6.742, 4.435, 2.954], [6.726, 10.033, 1.327], [6.37, 2.076, 1.661], [3.66, 1.609, 2.779], [4.607, 2.19, 7.893], [0.01, 6.315, 8.463], [6.575, 2.645, 9.851], [1.078, 10.762, 7.723], [4.567, 5.006, 6.369], [9.521, 0.925, 5.976], [10.351, 10.071, 9.736]], "Zr": [[10.369, 0.929, 4.2], [2.896, 1.203, 0.934], [8.522, 3.165, 10.009], [10.505, 0.572, 0.398], [8.376, 9.562, 2.636]]}}, "run_times": ["melt and quench on the learned potential PET-MAD-S 1.6 (with VASP's single points, to correct its pressure), 6 runs (96 to 104 atoms): 5,576 to 10,430 s each on 4 vCPUs (AMD EPYC, Intel Xeon).", "r²SCAN+rVV10 relaxation in VASP, 6 runs (96 to 104 atoms): 263 to 2,512 s each on 16 vCPUs (AMD EPYC, Intel Xeon).", "r²SCAN response to a field in VASP, 4 runs (96 to 104 atoms): 1,051 to 4,422 s each on 16 vCPUs (AMD EPYC, Intel Xeon).", "r²SCAN+rVV10 force constants in VASP, 4 runs (96 to 104 atoms): 767 to 1,881 s each on 16 vCPUs (AMD EPYC).", "r²SCAN+rVV10 elastic constants in VASP, 6 runs (96 to 104 atoms): 904 to 2,522 s each on 16 vCPUs (AMD EPYC, Intel Xeon).", "HSE06 levels in VASP, 4 runs (96 to 104 atoms): 255 to 410 s each on 16 vCPUs (AMD EPYC, Intel Xeon).", "r²SCAN optical spectrum in VASP, 4 runs (96 to 104 atoms): 754 to 1,362 s each on 16 vCPUs (AMD EPYC)."]}